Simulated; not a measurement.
{"material": "RuZn₃ on SiGe(110)", "family": "metallic compounds on silicon and germanium", "design": {"semiconductor": "SiGe", "face": "(110)", "contact": "RuZn3"}, "name": "RuZn₃ on SiGe(110)", "semiconductor": "SiGe", "semiconductor_face": "(110)", "contact": "RuZn3", "contact_structure": "relaxed from COD 7007706", "contact_space_group": "I4/mmm", "spin": "none, so any magnetic order is left out", "terminating_element": null, "segregated_element": null, "method": "Periodic cells of alternating semiconductor and contact, each with two interfaces and its own orientation of the contact, which takes the strain. The learned potential PET-MAD chose each cell's endings and arrangement. Our DFT code then relaxed all but the semiconductor's middle in r²SCAN (PAW, 480 eV). A barrier joins r²SCAN's Fermi level to the bulk's HSE06 band edges through the electrostatic potential in that middle, with spin–orbit coupling in the valence edge. It and the interface energy are means of the cell's two interfaces. The interface energy is against the bulk semiconductor and the strained contact, whose strain energy is the learned potential's, at the chemical potentials given, which are in the middle of any range that is left free, and against the pure element for any added atoms. That with no reservoir has each cell at the potentials that favour it least, of those that the two crystals allow. A relaxation has settled once its forces are under 0.12 eV/Å and the next step promises under 0.03 eV, or once they are under 0.35 eV/Å and two steps have gained under 0.03 eV.", "check_against_measurements": {"summary": "This method failed its comparison with measurements on such contacts. Against published barriers of 12 compound contacts on Si and Ge, half of them sputtered nitrides and most with one reading, it was 0.30 eV off (root mean square). The difference between two contacts was 0.36 eV off, which is worse than the 0.26 eV of predicting none, and had the right sign in only 7 of 18 pairs that differ by 0.2 eV or more. Three of the nitrides, including the worst miss, had an amorphous layer at the interface, which the calculation lacks, but it fails without them too. SiGe and interface energies are unchecked. So these values are this method's, and aren't known to be a real contact's.", "properties": {}}, "notes": ["every interface is clean and at 0 K; the search lets the outer 3 to 4 Å of each crystal mix, which for a reactive metal can take up most or all of the contact, as that may be only 11 Å thick", "the search is short and can miss the lowest arrangement, and the barriers have no image lowering or band bending", "the k-mesh is shifted to leave out the zone's centre, so states at a band's very edge aren't sampled; a negative barrier means that the Fermi level lies in the band, and its size is rough", "VASP supplied the band edges' small steps from the k-mesh to the true extrema, and the spin–orbit shift", "SiGe is an ordered crystal, which stands for the alloy with equal parts"], "caution": "Some of these results are doubtful; see the notes after them.", "electron_barrier_eV": 0.79, "hole_barrier_eV": 0.25, "hse06_band_gap_eV": 1.03, "interface_energy_J_per_m2": 0.88, "interface_energy_with_no_reservoir_J_per_m2": 0.99, "values_are": "means over the cells", "cells_without_a_result": 0, "barrier_standard_error_eV": 0.08, "barrier_standard_error_is": "from the 0.14 eV by which such a contact's cells usually scatter", "chemical_potentials_against_the_elements_eV": {"Si": 0.01, "Ge": 0.01, "Ru": -0.35, "Zn": -0.11}, "cells": [{"contact_face": "(001)", "contact_strains_percent": [4.7, -1.3], "area_angstrom2": 87.0, "formula": "Ge52Ru24Si52Zn84", "electron_barrier_eV": 0.67, "hole_barrier_eV": 0.36, "interface_energy_J_per_m2": 0.85, "k_mesh": [4, 2, 1], "largest_force_eV_per_angstrom": 0.098, "relaxation_settled": true, "thickest_mixed_layer_angstrom": 0.0, "contact_atoms": 108, "contact_atoms_over_3.6_angstrom_from_the_semiconductors": 84, "structure_from_the_learned_potential": {"lattice_angstrom": [[7.841, 0.0, 0.0], [0.0, 11.089, 0.0], [1.945, 1.832, 42.853]], "species": ["Ru", "Ru", "Ru", "Ru", "Ru", "Ru", "Zn", "Zn", "Zn", "Zn", "Zn", "Zn", "Zn", "Zn", "Zn", "Zn", "Zn", "Zn", "Zn", "Zn", "Zn", "Zn", "Zn", "Zn", "Si", "Si", "Si", "Si", "Ge", "Ge", "Ge", "Ge", "Ge", "Ge", "Ge", "Ge", "Si", "Si", "Si", "Si", "Si", "Si", "Si", "Si", "Ge", "Ge", "Ge", "Ge", "Si", "Si", "Si", "Si", "Ge", "Ge", "Ge", "Ge", "Si", "Si", "Si", "Si", "Ge", "Ge", "Ge", "Ge", "Si", "Si", "Si", "Si", "Ge", "Ge", "Ge", "Ge", "Si", "Si", "Si", "Si", "Ge", "Ge", "Ge", "Ge", "Si", "Si", "Si", "Si", "Ge", "Ge", "Ge", "Ge", "Si", "Si", "Si", "Si", "Ge", "Ge", "Ge", "Ge", "Si", "Si", "Si", "Si", "Ge", "Ge", "Ge", "Ge", "Ge", "Ge", "Ge", "Ge", "Si", "Si", "Si", "Si", "Si", "Si", "Si", "Si", "Ge", "Ge", "Ge", "Ge", "Ge", "Ge", "Ge", "Ge", "Si", "Si", "Si", "Si", "Zn", "Zn", "Zn", "Zn", "Zn", "Zn", "Zn", "Zn", "Zn", "Zn", "Zn", "Zn", "Zn", "Zn", "Zn", "Zn", "Zn", "Zn", "Ru", "Ru", "Ru", "Ru", "Ru", "Ru", "Zn", "Zn", "Zn", "Zn", "Zn", "Zn", "Zn", "Zn", "Zn", "Zn", "Zn", "Zn", "Ru", "Ru", "Ru", "Ru", "Ru", "Ru", "Zn", "Zn", "Zn", "Zn", "Zn", "Zn", "Zn", "Zn", "Zn", "Zn", "Zn", "Zn", "Zn", "Zn", "Zn", "Zn", "Zn", "Zn", "Zn", "Zn", "Zn", "Zn", "Zn", "Zn", "Ru", "Ru", "Ru", "Ru", "Ru", "Ru", "Zn", "Zn", "Zn", "Zn", "Zn", "Zn", "Zn", "Zn", "Zn", "Zn", "Zn", "Zn"], "cartesian_positions_angstrom": [[0.978, 3.452, -15.931], [4.898, 3.452, -15.931], [4.797, 7.084, -15.867], [0.876, 7.084, -15.867], [5.007, 10.944, -15.865], [1.086, 10.944, -15.865], [6.868, 9.015, -15.775], [2.948, 9.015, -15.775], [6.926, 1.615, -15.792], [3.006, 1.615, -15.792], [6.793, 5.312, -15.779], [2.873, 5.312, -15.779], [6.861, 3.458, -14.058], [2.94, 3.458, -14.058], [0.995, 9.014, -14.074], [4.915, 9.014, -14.074], [0.843, 5.322, -13.926], [4.763, 5.322, -13.926], [3.069, 10.878, -13.919], [6.989, 10.878, -13.919], [5.044, 1.607, -13.898], [1.124, 1.607, -13.898], [6.744, 7.156, -13.906], [2.824, 7.156, -13.906], [5.857, 2.709, -11.819], [1.936, 2.709, -11.819], [5.937, 8.276, -11.82], [2.016, 8.276, -11.82], [0.05, 4.211, -11.775], [3.97, 4.211, -11.775], [7.796, 9.753, -11.767], [3.876, 9.753, -11.768], [1.881, 6.929, -9.829], [5.801, 6.929, -9.829], [5.976, 1.385, -9.819], [2.055, 1.385, -9.819], [7.761, 5.556, -9.817], [3.841, 5.556, -9.817], [0.094, 11.103, -9.81], [4.014, 11.103, -9.81], [1.959, 8.316, -7.862], [5.88, 8.316, -7.862], [5.892, 2.775, -7.858], [1.971, 2.775, -7.858], [7.845, 4.165, -7.853], [3.924, 4.165, -7.853], [0.009, 9.707, -7.852], [3.93, 9.707, -7.852], [-0.004, 0.0, -5.885], [0.008, 5.546, -5.886], [3.917, 0.0, -5.885], [3.928, 5.546, -5.886], [5.89, 6.935, -5.89], [5.879, 1.39, -5.89], [1.969, 6.935, -5.89], [1.958, 1.39, -5.89], [1.96, 2.772, -3.921], [1.96, 8.317, -3.921], [5.881, 2.772, -3.921], [5.881, 8.317, -3.921], [0.0, 9.703, -3.921], [0.0, 4.158, -3.921], [3.921, 9.703, -3.921], [3.921, 4.158, -3.921], [3.921, 5.545, -1.96], [3.921, 0.0, -1.96], [0.0, 5.545, -1.96], [0.0, 0.0, -1.96], [1.96, 1.386, -1.96], [1.96, 6.931, -1.96], [5.881, 1.386, -1.96], [5.881, 6.931, -1.96], [5.881, 8.317, 0.0], [5.881, 2.772, 0.0], [1.96, 8.317, 0.0], [1.96, 2.772, 0.0], [3.921, 4.158, 0.0], [3.921, 9.703, 0.0], [0.0, 4.158, 0.0], [0.0, 9.703, 0.0], [0.0, 0.0, 1.96], [0.0, 5.545, 1.96], [3.921, 0.0, 1.96], [3.921, 5.545, 1.96], [5.881, 6.931, 1.96], [5.881, 1.386, 1.96], [1.96, 6.931, 1.96], [1.96, 1.386, 1.96], [1.96, 2.772, 3.921], [1.96, 8.317, 3.921], [5.881, 2.772, 3.921], [5.881, 8.317, 3.921], [0.0, 9.703, 3.921], [0.0, 4.158, 3.921], [3.921, 9.703, 3.921], [3.921, 4.158, 3.921], [3.922, 5.544, 5.886], [3.91, -0.002, 5.886], [0.001, 5.544, 5.886], [-0.01, -0.002, 5.886], [1.951, 1.387, 5.889], [1.963, 6.933, 5.89], [5.872, 1.387, 5.889], [5.883, 6.933, 5.89], [-0.002, 9.701, 7.851], [3.918, 9.701, 7.85], [-0.01, 4.158, 7.849], [3.911, 4.158, 7.85], [1.958, 2.769, 7.858], [5.878, 2.769, 7.858], [5.868, 8.31, 7.863], [1.948, 8.31, 7.863], [3.998, 11.096, 9.809], [0.078, 11.096, 9.809], [7.742, 5.545, 9.813], [3.822, 5.546, 9.814], [2.039, 1.377, 9.82], [5.959, 1.377, 9.82], [1.862, 6.917, 9.826], [5.782, 6.917, 9.826], [3.859, 9.74, 11.762], [7.779, 9.741, 11.762], [3.948, 4.198, 11.771], [0.027, 4.198, 11.771], [5.92, 8.267, 11.813], [1.999, 8.267, 11.813], [1.916, 2.702, 11.82], [5.836, 2.702, 11.82], [6.724, 7.139, 13.896], [2.803, 7.139, 13.896], [5.029, 1.593, 13.899], [1.108, 1.593, 13.899], [6.976, 10.861, 13.918], [3.055, 10.861, 13.918], [0.824, 5.307, 13.921], [4.744, 5.308, 13.921], [0.978, 8.995, 14.069], [4.899, 8.995, 14.069], [2.92, 3.449, 14.056], [6.841, 3.449, 14.056], [2.856, 5.303, 15.776], [6.776, 5.303, 15.776], [6.912, 1.604, 15.778], [2.992, 1.604, 15.778], [2.931, 8.99, 15.768], [6.852, 8.99, 15.768], [4.991, 10.919, 15.861], [1.07, 10.919, 15.861], [4.781, 7.065, 15.867], [0.86, 7.065, 15.867], [4.881, 3.455, 15.931], [0.96, 3.455, 15.931], [4.861, 5.293, 17.712], [4.913, 1.608, 17.698], [4.889, 8.991, 17.599], [0.94, 5.293, 17.712], [0.993, 1.608, 17.698], [0.968, 8.991, 17.599], [6.804, 7.144, 17.668], [6.846, 3.455, 17.713], [6.89, 10.842, 17.655], [2.884, 7.144, 17.668], [2.925, 3.455, 17.713], [2.97, 10.842, 17.655], [4.868, 7.188, 19.432], [4.888, 3.442, 19.47], [4.907, 10.806, 19.416], [0.947, 7.188, 19.432], [0.967, 3.442, 19.47], [0.986, 10.806, 19.416], [6.837, 5.317, 19.639], [6.858, 1.578, 19.619], [6.847, 8.999, 19.577], [2.916, 5.317, 19.639], [2.937, 1.578, 19.619], [2.926, 8.999, 19.577], [4.88, 5.318, 21.412], [4.894, 1.564, 21.411], [4.88, 9.013, 21.419], [0.959, 5.318, 21.412], [0.974, 1.564, 21.411], [0.96, 9.013, 21.419], [6.835, 7.186, 21.438], [6.849, 3.432, 21.436], [6.849, 10.823, 21.431], [2.914, 7.186, 21.437], [2.929, 3.432, 21.437], [2.928, 10.823, 21.431], [4.872, 7.169, 23.23], [4.894, 3.431, 23.207], [4.885, 10.836, 23.269], [0.952, 7.169, 23.23], [0.973, 3.431, 23.207], [0.964, 10.836, 23.269], [6.843, 5.305, 23.378], [6.864, 1.557, 23.416], [6.825, 9.026, 23.435], [2.922, 5.306, 23.378], [2.944, 1.557, 23.416], [2.905, 9.026, 23.435], [2.898, 7.135, 25.156], [2.951, 3.452, 25.134], [2.928, 10.845, 25.251], [6.819, 7.135, 25.156], [6.871, 3.452, 25.134], [6.848, 10.845, 25.251], [4.843, 8.994, 25.195], [4.884, 5.295, 25.137], [4.928, 1.603, 25.181], [0.922, 8.994, 25.195], [0.963, 5.295, 25.137], [1.007, 1.603, 25.181]]}, "structure_relaxed_in_r2scan": {"lattice_angstrom": [[7.841, 0.0, 0.0], [0.0, 11.089, 0.0], [1.947, 1.832, 42.896]], "species": ["Ru", "Ru", "Ru", "Ru", "Ru", "Ru", "Zn", "Zn", "Zn", "Zn", "Zn", "Zn", "Zn", "Zn", "Zn", "Zn", "Zn", "Zn", "Zn", "Zn", "Zn", "Zn", "Zn", "Zn", "Si", "Si", "Si", "Si", "Ge", "Ge", "Ge", "Ge", "Ge", "Ge", "Ge", "Ge", "Si", "Si", "Si", "Si", "Si", "Si", "Si", "Si", "Ge", "Ge", "Ge", "Ge", "Si", "Si", "Si", "Si", "Ge", "Ge", "Ge", "Ge", "Si", "Si", "Si", "Si", "Ge", "Ge", "Ge", "Ge", "Si", "Si", "Si", "Si", "Ge", "Ge", "Ge", "Ge", "Si", "Si", "Si", "Si", "Ge", "Ge", "Ge", "Ge", "Si", "Si", "Si", "Si", "Ge", "Ge", "Ge", "Ge", "Si", "Si", "Si", "Si", "Ge", "Ge", "Ge", "Ge", "Si", "Si", "Si", "Si", "Ge", "Ge", "Ge", "Ge", "Ge", "Ge", "Ge", "Ge", "Si", "Si", "Si", "Si", "Si", "Si", "Si", "Si", "Ge", "Ge", "Ge", "Ge", "Ge", "Ge", "Ge", "Ge", "Si", "Si", "Si", "Si", "Zn", "Zn", "Zn", "Zn", "Zn", "Zn", "Zn", "Zn", "Zn", "Zn", "Zn", "Zn", "Zn", "Zn", "Zn", "Zn", "Zn", "Zn", "Ru", "Ru", "Ru", "Ru", "Ru", "Ru", "Zn", "Zn", "Zn", "Zn", "Zn", "Zn", "Zn", "Zn", "Zn", "Zn", "Zn", "Zn", "Ru", "Ru", "Ru", "Ru", "Ru", "Ru", "Zn", "Zn", "Zn", "Zn", "Zn", "Zn", "Zn", "Zn", "Zn", "Zn", "Zn", "Zn", "Zn", "Zn", "Zn", "Zn", "Zn", "Zn", "Zn", "Zn", "Zn", "Zn", "Zn", "Zn", "Ru", "Ru", "Ru", "Ru", "Ru", "Ru", "Zn", "Zn", "Zn", "Zn", "Zn", "Zn", "Zn", "Zn", "Zn", "Zn", "Zn", "Zn"], "cartesian_positions_angstrom": [[0.979, 3.455, -15.912], [4.899, 3.455, -15.912], [4.768, 7.15, -15.853], [0.848, 7.15, -15.853], [5.03, 10.888, -15.851], [1.11, 10.888, -15.851], [6.864, 9.013, -15.778], [2.943, 9.013, -15.778], [6.944, 1.583, -15.795], [3.024, 1.583, -15.795], [6.775, 5.354, -15.786], [2.855, 5.354, -15.786], [6.858, 3.462, -14.098], [2.938, 3.462, -14.098], [0.993, 9.012, -14.033], [4.914, 9.012, -14.033], [0.813, 5.332, -13.962], [4.734, 5.332, -13.962], [3.102, 10.879, -13.915], [7.023, 10.879, -13.915], [5.078, 1.603, -13.934], [1.158, 1.603, -13.934], [6.703, 7.152, -13.894], [2.782, 7.152, -13.894], [5.86, 2.703, -11.821], [1.94, 2.703, -11.821], [5.951, 8.27, -11.778], [2.03, 8.27, -11.778], [0.042, 4.216, -11.788], [3.962, 4.216, -11.788], [7.801, 9.751, -11.745], [3.881, 9.751, -11.745], [1.866, 6.911, -9.805], [5.786, 6.911, -9.805], [5.99, 1.39, -9.813], [2.069, 1.39, -9.813], [7.749, 5.541, -9.801], [3.828, 5.541, -9.801], [0.11, 11.11, -9.79], [4.031, 11.109, -9.79], [1.959, 8.315, -7.856], [5.88, 8.314, -7.855], [5.894, 2.774, -7.85], [1.973, 2.774, -7.85], [7.844, 4.156, -7.843], [3.923, 4.156, -7.843], [0.01, 9.703, -7.848], [3.931, 9.703, -7.848], [-0.004, -0.002, -5.884], [0.01, 5.545, -5.884], [3.917, -0.002, -5.884], [3.931, 5.545, -5.884], [5.891, 6.933, -5.886], [5.877, 1.386, -5.886], [1.971, 6.933, -5.887], [1.956, 1.386, -5.886], [1.96, 2.772, -3.921], [1.96, 8.317, -3.921], [5.881, 2.772, -3.921], [5.881, 8.317, -3.921], [0.0, 9.703, -3.921], [0.0, 4.158, -3.921], [3.921, 9.703, -3.921], [3.921, 4.158, -3.921], [3.921, 5.545, -1.96], [3.921, 0.0, -1.96], [0.0, 5.545, -1.96], [0.0, 0.0, -1.96], [1.96, 1.386, -1.96], [1.96, 6.931, -1.96], [5.881, 1.386, -1.96], [5.881, 6.931, -1.96], [5.881, 8.317, 0.0], [5.881, 2.772, 0.0], [1.96, 8.317, 0.0], [1.96, 2.772, 0.0], [3.921, 4.158, 0.0], [3.921, 9.703, 0.0], [0.0, 4.158, 0.0], [0.0, 9.703, 0.0], [0.0, 0.0, 1.96], [0.0, 5.545, 1.96], [3.921, 0.0, 1.96], [3.921, 5.545, 1.96], [5.881, 6.931, 1.96], [5.881, 1.386, 1.96], [1.96, 6.931, 1.96], [1.96, 1.386, 1.96], [1.96, 2.772, 3.921], [1.96, 8.317, 3.921], [5.881, 2.772, 3.921], [5.881, 8.317, 3.921], [0.0, 9.703, 3.921], [0.0, 4.158, 3.921], [3.921, 9.703, 3.921], [3.921, 4.158, 3.921], [3.925, 5.544, 5.882], [3.911, -0.003, 5.882], [0.004, 5.544, 5.882], [-0.01, -0.003, 5.882], [1.951, 1.384, 5.884], [1.965, 6.931, 5.884], [5.871, 1.383, 5.884], [5.885, 6.931, 5.884], [-0.001, 9.7, 7.844], [3.919, 9.7, 7.844], [-0.008, 4.152, 7.839], [3.913, 4.152, 7.839], [1.963, 2.771, 7.845], [5.884, 2.771, 7.845], [5.869, 8.312, 7.851], [1.948, 8.312, 7.851], [4.017, 11.106, 9.784], [0.096, 11.106, 9.784], [7.732, 5.536, 9.795], [3.812, 5.536, 9.795], [2.055, 1.386, 9.807], [5.976, 1.386, 9.806], [1.85, 6.906, 9.798], [5.77, 6.906, 9.798], [3.869, 9.744, 11.737], [7.79, 9.744, 11.737], [3.94, 4.208, 11.78], [0.019, 4.208, 11.78], [5.938, 8.264, 11.769], [2.017, 8.264, 11.769], [1.918, 2.696, 11.814], [5.838, 2.696, 11.814], [6.69, 7.138, 13.881], [2.769, 7.138, 13.881], [5.065, 1.591, 13.927], [1.144, 1.591, 13.927], [7.009, 10.866, 13.907], [3.088, 10.866, 13.907], [0.801, 5.32, 13.948], [4.722, 5.32, 13.948], [0.977, 8.996, 14.023], [4.897, 8.996, 14.023], [2.925, 3.45, 14.088], [6.846, 3.45, 14.088], [2.843, 5.342, 15.776], [6.763, 5.342, 15.776], [6.933, 1.571, 15.783], [3.012, 1.571, 15.783], [2.93, 8.996, 15.767], [6.851, 8.996, 15.767], [5.022, 10.869, 15.84], [1.102, 10.869, 15.84], [4.757, 7.132, 15.841], [0.836, 7.132, 15.841], [4.886, 3.454, 15.902], [0.966, 3.454, 15.902], [4.857, 5.311, 17.669], [4.919, 1.598, 17.673], [4.887, 8.999, 17.642], [0.937, 5.311, 17.669], [0.998, 1.598, 17.673], [0.967, 8.999, 17.642], [6.793, 7.16, 17.669], [6.85, 3.455, 17.682], [6.901, 10.837, 17.671], [2.872, 7.16, 17.669], [2.929, 3.455, 17.682], [2.98, 10.837, 17.671], [4.86, 7.157, 19.425], [4.892, 3.457, 19.428], [4.91, 10.835, 19.426], [0.939, 7.157, 19.425], [0.971, 3.457, 19.428], [0.989, 10.835, 19.426], [6.838, 5.309, 19.626], [6.858, 1.6, 19.625], [6.846, 8.996, 19.617], [2.918, 5.309, 19.626], [2.938, 1.6, 19.625], [2.925, 8.996, 19.617], [4.882, 5.306, 21.428], [4.898, 1.597, 21.424], [4.881, 8.998, 21.429], [0.961, 5.306, 21.428], [0.977, 1.597, 21.424], [0.96, 8.998, 21.429], [6.836, 7.156, 21.46], [6.852, 3.45, 21.457], [6.853, 10.841, 21.456], [2.916, 7.156, 21.46], [2.932, 3.45, 21.457], [2.933, 10.841, 21.456], [4.876, 7.155, 23.264], [4.896, 3.447, 23.255], [4.889, 10.842, 23.267], [0.956, 7.155, 23.264], [0.976, 3.447, 23.255], [0.968, 10.842, 23.267], [6.842, 5.304, 23.457], [6.875, 1.595, 23.458], [6.825, 9.002, 23.462], [2.921, 5.304, 23.457], [2.955, 1.595, 23.458], [2.904, 9.002, 23.462], [2.895, 7.154, 25.223], [2.957, 3.443, 25.207], [2.929, 10.847, 25.241], [6.815, 7.154, 25.223], [6.878, 3.443, 25.207], [6.849, 10.847, 25.241], [4.834, 9.005, 25.217], [4.884, 5.302, 25.203], [4.941, 1.593, 25.213], [0.914, 9.005, 25.217], [0.963, 5.302, 25.203], [1.021, 1.593, 25.212]]}}, {"contact_face": "(001)", "contact_strains_percent": [4.7, -1.3], "area_angstrom2": 87.0, "formula": "Ge52Ru24Si52Zn84", "electron_barrier_eV": 0.92, "hole_barrier_eV": 0.11, "interface_energy_J_per_m2": 0.8, "k_mesh": [6, 2, 1], "largest_force_eV_per_angstrom": 0.047, "relaxation_settled": true, "thickest_mixed_layer_angstrom": 0.0, "contact_atoms": 108, "contact_atoms_over_3.6_angstrom_from_the_semiconductors": 84, "structure_from_the_learned_potential": {"lattice_angstrom": [[0.0, 5.545, 0.0], [-15.682, 0.0, 0.0], [6.619, -0.019, 42.877]], "species": ["Ru", "Ru", "Ru", "Ru", "Ru", "Ru", "Zn", "Zn", "Zn", "Zn", "Zn", "Zn", "Zn", "Zn", "Zn", "Zn", "Zn", "Zn", "Zn", "Zn", "Zn", "Zn", "Zn", "Zn", "Si", "Si", "Si", "Si", "Ge", "Ge", "Ge", "Ge", "Ge", "Ge", "Ge", "Ge", "Si", "Si", "Si", "Si", "Si", "Si", "Si", "Si", "Ge", "Ge", "Ge", "Ge", "Si", "Si", "Si", "Si", "Ge", "Ge", "Ge", "Ge", "Si", "Si", "Si", "Si", "Ge", "Ge", "Ge", "Ge", "Si", "Si", "Si", "Si", "Ge", "Ge", "Ge", "Ge", "Si", "Si", "Si", "Si", "Ge", "Ge", "Ge", "Ge", "Si", "Si", "Si", "Si", "Ge", "Ge", "Ge", "Ge", "Si", "Si", "Si", "Si", "Ge", "Ge", "Ge", "Ge", "Si", "Si", "Si", "Si", "Ge", "Ge", "Ge", "Ge", "Ge", "Ge", "Ge", "Ge", "Si", "Si", "Si", "Si", "Si", "Si", "Si", "Si", "Ge", "Ge", "Ge", "Ge", "Ge", "Ge", "Ge", "Si", "Si", "Ge", "Si", "Si", "Zn", "Zn", "Zn", "Zn", "Zn", "Zn", "Zn", "Zn", "Zn", "Zn", "Zn", "Zn", "Zn", "Zn", "Zn", "Zn", "Zn", "Zn", "Ru", "Ru", "Ru", "Ru", "Ru", "Ru", "Zn", "Zn", "Zn", "Zn", "Zn", "Zn", "Zn", "Zn", "Zn", "Zn", "Zn", "Zn", "Ru", "Ru", "Ru", "Ru", "Ru", "Ru", "Zn", "Zn", "Zn", "Zn", "Zn", "Zn", "Zn", "Zn", "Zn", "Zn", "Zn", "Zn", "Zn", "Zn", "Zn", "Zn", "Zn", "Zn", "Zn", "Zn", "Zn", "Zn", "Zn", "Zn", "Ru", "Ru", "Ru", "Ru", "Ru", "Ru", "Zn", "Zn", "Zn", "Zn", "Zn", "Zn", "Zn", "Zn", "Zn", "Zn", "Zn", "Zn"], "cartesian_positions_angstrom": [[-5.881, 3.509, -15.949], [-0.649, 3.399, -15.952], [-11.113, 3.394, -15.95], [-13.722, 0.631, -15.95], [-3.258, 0.688, -15.909], [-8.504, 0.688, -15.909], [-5.883, 0.679, -15.836], [-0.655, 0.667, -15.827], [-11.11, 0.665, -15.827], [-13.724, 3.452, -15.827], [-3.266, 3.426, -15.795], [-8.5, 3.427, -15.794], [-4.554, 4.895, -14.031], [-15.041, 4.914, -14.043], [-12.401, 4.911, -14.042], [-7.208, 4.901, -14.032], [-7.139, 2.054, -14.009], [-15.0, 2.078, -14.013], [-4.622, 2.047, -14.012], [-12.444, 2.074, -14.013], [-1.961, 1.93, -13.994], [-9.8, 1.932, -13.994], [-9.836, 4.759, -13.992], [-1.924, 4.756, -13.993], [-13.715, 2.795, -11.894], [-5.874, 2.619, -11.831], [-1.931, 2.763, -11.779], [-9.81, 2.766, -11.78], [-3.93, 4.133, -11.787], [-7.813, 4.136, -11.784], [-11.727, 4.259, -11.761], [-0.017, 4.26, -11.759], [-13.716, 1.441, -9.863], [-1.963, 1.38, -9.816], [-9.786, 1.381, -9.817], [-5.873, 1.343, -9.813], [-3.919, 5.523, -9.828], [-7.831, 5.526, -9.826], [-11.772, 5.594, -9.8], [-15.661, 5.594, -9.798], [-5.876, 2.763, -7.866], [-13.717, 2.788, -7.871], [-1.955, 2.771, -7.854], [-9.798, 2.772, -7.854], [-11.756, 4.175, -7.854], [-15.676, 4.174, -7.853], [-3.913, 4.154, -7.853], [-7.836, 4.154, -7.853], [-11.761, 0.003, -5.884], [-7.838, -0.003, -5.888], [-3.919, -0.003, -5.888], [0.003, 0.003, -5.884], [-13.718, 1.396, -5.899], [-9.798, 1.389, -5.886], [-5.877, 1.388, -5.89], [-1.956, 1.388, -5.886], [-9.802, 2.772, -3.921], [-5.881, 2.772, -3.921], [-1.96, 2.772, -3.921], [-13.722, 2.772, -3.921], [-11.762, 4.158, -3.921], [-7.841, 4.158, -3.921], [-3.921, 4.158, -3.921], [0.0, 4.158, -3.921], [-7.841, 0.0, -1.96], [-3.921, 0.0, -1.96], [0.0, 0.0, -1.96], [-11.762, 0.0, -1.96], [-9.802, 1.386, -1.96], [-5.881, 1.386, -1.96], [-1.96, 1.386, -1.96], [-13.722, 1.386, -1.96], [-5.881, 2.772, 0.0], [-1.96, 2.772, 0.0], [-13.722, 2.772, 0.0], [-9.802, 2.772, 0.0], [-7.841, 4.158, 0.0], [-3.921, 4.158, 0.0], [0.0, 4.158, 0.0], [-11.762, 4.158, 0.0], [-3.921, 0.0, 1.96], [0.0, 0.0, 1.96], [-11.762, 0.0, 1.96], [-7.841, 0.0, 1.96], [-5.881, 1.386, 1.96], [-1.96, 1.386, 1.96], [-13.722, 1.386, 1.96], [-9.802, 1.386, 1.96], [-1.96, 2.772, 3.921], [-13.722, 2.772, 3.921], [-9.802, 2.772, 3.921], [-5.881, 2.772, 3.921], [-3.921, 4.158, 3.921], [0.0, 4.158, 3.921], [-11.762, 4.158, 3.921], [-7.841, 4.158, 3.921], [-0.003, -0.005, 5.888], [-11.763, 0.0, 5.884], [-7.844, 0.0, 5.883], [-3.922, -0.007, 5.89], [-1.961, 1.385, 5.888], [-13.723, 1.386, 5.885], [-9.803, 1.392, 5.896], [-5.881, 1.385, 5.884], [-3.923, 4.147, 7.854], [-7.844, 4.167, 7.85], [-15.683, 4.149, 7.852], [-11.763, 4.169, 7.854], [-5.885, 2.765, 7.851], [-13.724, 2.767, 7.853], [-9.805, 2.782, 7.869], [-1.963, 2.756, 7.865], [-7.863, 5.583, 9.796], [-11.752, 5.587, 9.8], [-0.009, 5.522, 9.824], [-3.922, 5.512, 9.831], [-5.875, 1.366, 9.809], [-1.968, 1.335, 9.812], [-13.732, 1.376, 9.817], [-9.806, 1.43, 9.858], [-7.82, 4.236, 11.751], [-11.785, 4.255, 11.764], [-0.025, 4.124, 11.775], [-5.909, 2.743, 11.773], [-13.708, 2.764, 11.779], [-3.911, 4.116, 11.792], [-1.961, 2.609, 11.829], [-9.804, 2.78, 11.887], [-5.822, 4.74, 13.999], [-13.594, 4.743, 13.999], [-13.648, 1.917, 13.988], [-5.803, 1.914, 13.988], [-8.442, 2.079, 14.002], [-0.626, 2.049, 14.002], [-3.142, 2.02, 14.008], [-10.998, 2.054, 14.013], [-8.401, 4.914, 14.034], [-0.552, 4.897, 14.028], [-11.039, 4.892, 14.042], [-3.204, 4.869, 14.032], [-14.946, 3.417, 15.787], [-4.496, 3.408, 15.793], [-9.72, 3.442, 15.82], [-7.107, 0.649, 15.819], [-12.335, 0.648, 15.822], [-1.88, 0.662, 15.83], [-14.939, 0.676, 15.905], [-4.503, 0.682, 15.911], [-9.718, 0.624, 15.946], [-7.11, 3.382, 15.947], [-12.329, 3.368, 15.952], [-1.878, 3.486, 15.949], [-5.796, 2.035, 17.716], [-3.192, 4.829, 17.705], [-11.02, 2.021, 17.723], [-8.404, 4.793, 17.71], [-0.568, 2.054, 17.694], [-13.64, 4.807, 17.691], [-5.796, 4.805, 17.695], [-3.184, 2.052, 17.698], [-11.032, 4.791, 17.709], [-8.414, 2.02, 17.722], [-0.561, 4.827, 17.706], [-13.643, 2.032, 17.718], [-7.1, 3.419, 19.461], [-4.49, 0.651, 19.453], [-12.338, 3.423, 19.461], [-9.718, 0.627, 19.46], [-1.875, 3.433, 19.452], [-14.946, 0.652, 19.453], [-4.489, 3.425, 19.638], [-1.878, 0.663, 19.634], [-9.72, 3.409, 19.645], [-7.104, 0.642, 19.643], [-14.949, 3.429, 19.638], [-12.336, 0.646, 19.643], [-5.796, 4.804, 21.437], [-3.182, 2.042, 21.434], [-11.03, 4.803, 21.439], [-8.413, 2.025, 21.437], [-0.572, 4.818, 21.438], [-13.643, 2.042, 21.439], [-5.796, 2.033, 21.438], [-3.181, 4.814, 21.435], [-11.029, 2.032, 21.437], [-8.413, 4.798, 21.439], [-0.571, 2.046, 21.437], [-13.644, 4.814, 21.442], [-7.106, 3.407, 23.228], [-4.489, 0.643, 23.23], [-12.337, 3.423, 23.235], [-9.722, 0.639, 23.23], [-1.876, 3.427, 23.235], [-14.948, 0.66, 23.239], [-4.485, 3.417, 23.413], [-1.877, 0.654, 23.421], [-9.724, 3.412, 23.414], [-7.104, 0.629, 23.414], [-14.947, 3.426, 23.423], [-12.333, 0.652, 23.422], [-8.406, 2.018, 25.156], [-5.788, 4.789, 25.162], [-13.637, 2.051, 25.182], [-11.026, 4.804, 25.179], [-3.179, 2.032, 25.16], [-0.578, 4.826, 25.166], [-8.417, 4.788, 25.161], [-5.799, 2.017, 25.156], [-13.629, 4.823, 25.167], [-11.027, 2.029, 25.162], [-3.18, 4.802, 25.181], [-0.57, 2.05, 25.183]]}, "structure_relaxed_in_r2scan": {"lattice_angstrom": [[0.0, 5.545, 0.0], [-15.682, 0.0, 0.0], [6.622, -0.024, 42.905]], "species": ["Ru", "Ru", "Ru", "Ru", "Ru", "Ru", "Zn", "Zn", "Zn", "Zn", "Zn", "Zn", "Zn", "Zn", "Zn", "Zn", "Zn", "Zn", "Zn", "Zn", "Zn", "Zn", "Zn", "Zn", "Si", "Si", "Si", "Si", "Ge", "Ge", "Ge", "Ge", "Ge", "Ge", "Ge", "Ge", "Si", "Si", "Si", "Si", "Si", "Si", "Si", "Si", "Ge", "Ge", "Ge", "Ge", "Si", "Si", "Si", "Si", "Ge", "Ge", "Ge", "Ge", "Si", "Si", "Si", "Si", "Ge", "Ge", "Ge", "Ge", "Si", "Si", "Si", "Si", "Ge", "Ge", "Ge", "Ge", "Si", "Si", "Si", "Si", "Ge", "Ge", "Ge", "Ge", "Si", "Si", "Si", "Si", "Ge", "Ge", "Ge", "Ge", "Si", "Si", "Si", "Si", "Ge", "Ge", "Ge", "Ge", "Si", "Si", "Si", "Si", "Ge", "Ge", "Ge", "Ge", "Ge", "Ge", "Ge", "Ge", "Si", "Si", "Si", "Si", "Si", "Si", "Si", "Si", "Ge", "Ge", "Ge", "Ge", "Ge", "Ge", "Ge", "Si", "Si", "Ge", "Si", "Si", "Zn", "Zn", "Zn", "Zn", "Zn", "Zn", "Zn", "Zn", "Zn", "Zn", "Zn", "Zn", "Zn", "Zn", "Zn", "Zn", "Zn", "Zn", "Ru", "Ru", "Ru", "Ru", "Ru", "Ru", "Zn", "Zn", "Zn", "Zn", "Zn", "Zn", "Zn", "Zn", "Zn", "Zn", "Zn", "Zn", "Ru", "Ru", "Ru", "Ru", "Ru", "Ru", "Zn", "Zn", "Zn", "Zn", "Zn", "Zn", "Zn", "Zn", "Zn", "Zn", "Zn", "Zn", "Zn", "Zn", "Zn", "Zn", "Zn", "Zn", "Zn", "Zn", "Zn", "Zn", "Zn", "Zn", "Ru", "Ru", "Ru", "Ru", "Ru", "Ru", "Zn", "Zn", "Zn", "Zn", "Zn", "Zn", "Zn", "Zn", "Zn", "Zn", "Zn", "Zn"], "cartesian_positions_angstrom": [[-5.884, 3.518, -15.928], [-0.652, 3.399, -15.922], [-11.117, 3.395, -15.923], [-13.727, 0.637, -15.918], [-3.267, 0.704, -15.873], [-8.504, 0.709, -15.872], [-5.886, 0.684, -15.839], [-0.658, 0.677, -15.837], [-11.112, 0.679, -15.838], [-13.726, 3.462, -15.838], [-3.271, 3.426, -15.811], [-8.498, 3.431, -15.81], [-4.534, 4.902, -14.026], [-15.056, 4.907, -14.047], [-12.396, 4.904, -14.049], [-7.237, 4.907, -14.025], [-7.136, 2.079, -14.017], [-14.987, 2.069, -14.023], [-4.632, 2.074, -14.017], [-12.466, 2.065, -14.022], [-1.962, 1.951, -13.985], [-9.807, 1.954, -13.984], [-9.84, 4.767, -14.041], [-1.933, 4.765, -14.038], [-13.718, 2.821, -11.862], [-5.877, 2.593, -11.783], [-1.933, 2.751, -11.748], [-9.821, 2.753, -11.748], [-3.94, 4.11, -11.772], [-7.813, 4.111, -11.771], [-11.725, 4.271, -11.739], [-0.029, 4.268, -11.738], [-13.718, 1.435, -9.846], [-1.965, 1.374, -9.791], [-9.79, 1.375, -9.791], [-5.877, 1.324, -9.782], [-3.921, 5.513, -9.807], [-7.834, 5.513, -9.806], [-11.771, 5.591, -9.774], [-15.666, 5.591, -9.773], [-5.878, 2.763, -7.85], [-13.719, 2.79, -7.861], [-1.958, 2.768, -7.837], [-9.798, 2.768, -7.836], [-11.759, 4.164, -7.841], [-15.679, 4.164, -7.84], [-3.914, 4.144, -7.841], [-7.841, 4.144, -7.841], [-11.761, 0.0, -5.88], [-7.838, -0.002, -5.884], [-3.92, -0.002, -5.885], [0.003, 0.001, -5.879], [-13.72, 1.39, -5.895], [-9.801, 1.382, -5.877], [-5.879, 1.385, -5.884], [-1.957, 1.382, -5.877], [-9.802, 2.772, -3.921], [-5.881, 2.772, -3.921], [-1.96, 2.772, -3.921], [-13.722, 2.772, -3.921], [-11.762, 4.158, -3.921], [-7.841, 4.158, -3.921], [-3.921, 4.158, -3.921], [0.0, 4.158, -3.921], [-7.841, 0.0, -1.96], [-3.921, 0.0, -1.96], [0.0, 0.0, -1.96], [-11.762, 0.0, -1.96], [-9.802, 1.386, -1.96], [-5.881, 1.386, -1.96], [-1.96, 1.386, -1.96], [-13.722, 1.386, -1.96], [-5.881, 2.772, 0.0], [-1.96, 2.772, 0.0], [-13.722, 2.772, 0.0], [-9.802, 2.772, 0.0], [-7.841, 4.158, 0.0], [-3.921, 4.158, 0.0], [0.0, 4.158, 0.0], [-11.762, 4.158, 0.0], [-3.921, 0.0, 1.96], [0.0, 0.0, 1.96], [-11.762, 0.0, 1.96], [-7.841, 0.0, 1.96], [-5.881, 1.386, 1.96], [-1.96, 1.386, 1.96], [-13.722, 1.386, 1.96], [-9.802, 1.386, 1.96], [-1.96, 2.772, 3.921], [-13.722, 2.772, 3.921], [-9.802, 2.772, 3.921], [-5.881, 2.772, 3.921], [-3.921, 4.158, 3.921], [0.0, 4.158, 3.921], [-11.762, 4.158, 3.921], [-7.841, 4.158, 3.921], [-0.003, -0.003, 5.882], [-11.762, -0.002, 5.88], [-7.844, -0.001, 5.877], [-3.921, -0.005, 5.886], [-1.962, 1.382, 5.881], [-13.722, 1.38, 5.876], [-9.804, 1.387, 5.893], [-5.883, 1.38, 5.875], [-3.926, 4.137, 7.841], [-7.844, 4.159, 7.834], [-15.682, 4.141, 7.835], [-11.764, 4.159, 7.839], [-5.884, 2.762, 7.833], [-13.726, 2.765, 7.834], [-9.803, 2.785, 7.857], [-1.962, 2.759, 7.846], [-7.857, 5.579, 9.769], [-11.754, 5.589, 9.77], [-0.007, 5.51, 9.798], [-3.921, 5.504, 9.807], [-5.875, 1.362, 9.783], [-1.966, 1.318, 9.775], [-13.733, 1.373, 9.789], [-9.805, 1.427, 9.84], [-7.809, 4.246, 11.727], [-11.796, 4.272, 11.737], [-0.032, 4.104, 11.755], [-5.907, 2.729, 11.74], [-13.702, 2.755, 11.744], [-3.905, 4.098, 11.774], [-1.962, 2.585, 11.776], [-9.807, 2.811, 11.855], [-5.816, 4.75, 14.029], [-13.592, 4.75, 14.033], [-13.647, 1.938, 13.974], [-5.809, 1.934, 13.979], [-8.454, 2.064, 14.014], [-0.631, 2.073, 14.006], [-3.136, 2.044, 14.008], [-10.976, 2.039, 14.013], [-8.388, 4.902, 14.036], [-0.526, 4.898, 14.015], [-11.046, 4.877, 14.044], [-3.226, 4.875, 14.022], [-14.945, 3.416, 15.798], [-4.49, 3.404, 15.803], [-9.718, 3.444, 15.827], [-7.103, 0.66, 15.827], [-12.332, 0.661, 15.827], [-1.876, 0.666, 15.828], [-14.94, 0.687, 15.859], [-4.496, 0.689, 15.867], [-9.716, 0.62, 15.907], [-7.108, 3.39, 15.911], [-12.326, 3.368, 15.914], [-1.878, 3.498, 15.917], [-5.793, 2.035, 17.704], [-3.194, 4.837, 17.688], [-11.021, 2.022, 17.702], [-8.405, 4.795, 17.695], [-0.569, 2.056, 17.679], [-13.64, 4.808, 17.663], [-5.795, 4.807, 17.67], [-3.181, 2.057, 17.68], [-11.032, 4.796, 17.688], [-8.414, 2.023, 17.697], [-0.559, 4.836, 17.688], [-13.645, 2.032, 17.709], [-7.103, 3.419, 19.444], [-4.488, 0.651, 19.442], [-12.334, 3.431, 19.442], [-9.72, 0.635, 19.445], [-1.876, 3.449, 19.434], [-14.947, 0.643, 19.445], [-4.489, 3.426, 19.627], [-1.876, 0.67, 19.632], [-9.718, 3.414, 19.634], [-7.103, 0.642, 19.632], [-14.946, 3.424, 19.626], [-12.335, 0.649, 19.635], [-5.798, 4.802, 21.441], [-3.183, 2.047, 21.441], [-11.025, 4.802, 21.449], [-8.412, 2.026, 21.445], [-0.57, 4.812, 21.445], [-13.64, 2.047, 21.45], [-5.795, 2.034, 21.447], [-3.182, 4.809, 21.445], [-11.027, 2.034, 21.444], [-8.411, 4.798, 21.445], [-0.57, 2.05, 21.445], [-13.64, 4.808, 21.444], [-7.105, 3.411, 23.256], [-4.488, 0.648, 23.256], [-12.333, 3.423, 23.264], [-9.72, 0.639, 23.258], [-1.876, 3.422, 23.263], [-14.946, 0.668, 23.259], [-4.489, 3.429, 23.448], [-1.875, 0.642, 23.447], [-9.72, 3.415, 23.448], [-7.103, 0.633, 23.447], [-14.947, 3.445, 23.458], [-12.334, 0.649, 23.449], [-8.408, 2.017, 25.195], [-5.791, 4.793, 25.202], [-13.641, 2.054, 25.215], [-11.028, 4.802, 25.224], [-3.178, 2.031, 25.184], [-0.581, 4.834, 25.204], [-8.418, 4.789, 25.198], [-5.8, 2.019, 25.193], [-13.627, 4.833, 25.203], [-11.03, 2.029, 25.189], [-3.182, 4.806, 25.227], [-0.57, 2.054, 25.213]]}}, {"contact_face": "(101)", "contact_strains_percent": [-0.7, -1.3], "area_angstrom2": 87.0, "formula": "Ge52Ru23Si52Zn73", "electron_barrier_eV": 0.77, "hole_barrier_eV": 0.26, "interface_energy_J_per_m2": 1.0, "k_mesh": [4, 4, 1], "largest_force_eV_per_angstrom": 0.103, "relaxation_settled": true, "thickest_mixed_layer_angstrom": 0.8, "contact_atoms": 96, "contact_atoms_over_3.6_angstrom_from_the_semiconductors": 68, "structure_from_the_learned_potential": {"lattice_angstrom": [[7.841, 5.545, 0.0], [-7.841, 5.545, 0.0], [6.29, -0.732, 40.666]], "species": ["Ru", "Ru", "Ru", "Zn", "Zn", "Zn", "Ru", "Ru", "Ru", "Zn", "Zn", "Zn", "Zn", "Zn", "Zn", "Zn", "Zn", "Zn", "Zn", "Zn", "Zn", "Zn", "Zn", "Ge", "Si", "Si", "Ge", "Si", "Ge", "Ge", "Si", "Si", "Ge", "Ge", "Si", "Si", "Ge", "Ge", "Si", "Si", "Si", "Ge", "Si", "Si", "Ge", "Ge", "Ge", "Si", "Si", "Si", "Si", "Ge", "Ge", "Ge", "Ge", "Si", "Si", "Si", "Si", "Ge", "Ge", "Ge", "Ge", "Si", "Si", "Si", "Si", "Ge", "Ge", "Ge", "Ge", "Si", "Si", "Si", "Si", "Ge", "Ge", "Ge", "Ge", "Si", "Si", "Si", "Si", "Ge", "Ge", "Ge", "Ge", "Si", "Si", "Si", "Si", "Ge", "Ge", "Ge", "Ge", "Si", "Si", "Si", "Si", "Ge", "Ge", "Ge", "Ge", "Si", "Ge", "Ge", "Ge", "Si", "Si", "Ge", "Si", "Ge", "Ge", "Si", "Si", "Si", "Ge", "Si", "Ge", "Si", "Ge", "Si", "Ge", "Si", "Ge", "Zn", "Si", "Zn", "Ge", "Ru", "Zn", "Ru", "Zn", "Zn", "Ru", "Ru", "Ru", "Zn", "Zn", "Zn", "Zn", "Zn", "Zn", "Zn", "Zn", "Zn", "Zn", "Zn", "Zn", "Zn", "Zn", "Zn", "Ru", "Ru", "Ru", "Zn", "Zn", "Zn", "Ru", "Ru", "Ru", "Zn", "Zn", "Zn", "Zn", "Zn", "Zn", "Zn", "Zn", "Zn", "Zn", "Zn", "Zn", "Zn", "Zn", "Zn", "Ru", "Ru", "Ru", "Zn", "Zn", "Zn", "Ru", "Ru", "Ru", "Zn", "Zn", "Zn", "Zn", "Zn", "Zn", "Zn", "Zn", "Zn", "Zn", "Zn", "Zn", "Zn", "Zn", "Zn"], "cartesian_positions_angstrom": [[1.822, 8.78, -16.443], [1.846, 1.624, -16.43], [1.908, 5.223, -16.191], [-4.382, 5.199, -15.993], [3.645, 3.363, -15.904], [3.625, 7.048, -15.9], [-2.529, 3.423, -15.786], [5.452, 5.263, -15.66], [-2.565, 6.898, -15.558], [-0.512, 1.634, -15.314], [-0.511, 8.794, -15.213], [-0.557, 5.088, -14.937], [-6.63, 5.2, -14.787], [1.301, 3.379, -14.469], [1.342, 7.014, -14.281], [3.123, 8.898, -14.15], [3.379, 5.256, -13.966], [-4.804, 7.06, -13.969], [-2.681, 8.838, -13.871], [5.299, 7.298, -13.829], [-2.897, 5.081, -13.754], [6.825, 5.329, -13.505], [-1.091, 6.871, -13.259], [-0.099, 4.178, -12.041], [1.897, 8.23, -11.991], [2.006, 2.722, -11.972], [3.857, 4.214, -11.737], [-1.976, 2.656, -11.73], [-3.894, 4.116, -11.711], [0.081, 9.798, -11.657], [-1.877, 8.411, -11.561], [0.009, 5.48, -9.944], [1.945, 6.92, -9.926], [1.95, 1.456, -9.874], [-3.972, 5.564, -9.822], [3.933, 5.578, -9.795], [-1.956, 6.869, -9.75], [5.915, 6.916, -9.741], [-7.791, 5.585, -9.712], [1.959, 8.284, -7.905], [1.971, 2.792, -7.876], [0.013, 4.175, -7.897], [-1.955, 8.304, -7.822], [-1.959, 2.797, -7.83], [-3.942, 4.164, -7.859], [3.932, 4.168, -7.844], [0.019, 9.684, -7.811], [-3.93, 5.54, -5.886], [0.006, 0.002, -5.872], [0.005, 5.539, -5.903], [3.926, 5.548, -5.88], [1.965, 6.932, -5.904], [-1.96, 6.92, -5.868], [5.887, 6.939, -5.878], [-5.878, 6.943, -5.901], [-1.96, 8.317, -3.921], [1.96, 2.772, -3.921], [1.96, 8.317, -3.921], [-1.96, 2.772, -3.921], [-3.921, 4.158, -3.921], [0.0, 9.703, -3.921], [0.0, 4.158, -3.921], [3.921, 4.158, -3.921], [0.0, 0.0, -1.96], [3.921, 5.545, -1.96], [-3.921, 5.545, -1.96], [0.0, 5.545, -1.96], [-1.96, 6.931, -1.96], [-5.881, 6.931, -1.96], [1.96, 6.931, -1.96], [5.881, 6.931, -1.96], [1.96, 2.772, 0.0], [-1.96, 2.772, 0.0], [-1.96, 8.317, 0.0], [1.96, 8.317, 0.0], [0.0, 9.703, 0.0], [3.921, 4.158, 0.0], [-3.921, 4.158, 0.0], [0.0, 4.158, 0.0], [3.921, 5.545, 1.96], [0.0, 5.545, 1.96], [-7.841, 5.545, 1.96], [-3.921, 5.545, 1.96], [-5.881, 6.931, 1.96], [5.881, 6.931, 1.96], [-1.96, 6.931, 1.96], [1.96, 6.931, 1.96], [-1.96, 2.772, 3.921], [1.96, 8.317, 3.921], [1.96, 2.772, 3.921], [-1.96, 8.317, 3.921], [3.921, 4.158, 3.921], [0.0, 4.158, 3.921], [0.0, 9.703, 3.921], [-3.921, 4.158, 3.921], [-0.004, 5.507, 5.927], [-3.92, 5.556, 5.873], [3.927, 5.548, 5.883], [-0.015, 0.002, 5.89], [5.89, 6.954, 5.924], [1.955, 6.906, 5.842], [-5.898, 6.94, 5.889], [-1.954, 6.911, 5.87], [1.977, 8.385, 7.708], [3.898, 4.13, 7.823], [-3.87, 4.153, 7.812], [-0.031, 9.671, 7.829], [-1.99, 8.316, 7.807], [1.924, 2.752, 7.881], [-0.02, 4.195, 7.983], [-1.945, 2.736, 7.964], [2.035, 7.018, 9.591], [-5.943, 6.747, 9.728], [3.886, 5.504, 9.782], [-3.852, 5.49, 9.801], [-0.002, 5.767, 9.885], [-2.039, 7.06, 9.835], [-0.042, 10.878, 9.887], [5.957, 6.88, 9.964], [2.645, 7.989, 11.674], [2.841, 4.52, 11.746], [1.475, 2.428, 11.738], [-3.447, 4.213, 11.817], [-2.606, 8.12, 11.963], [0.245, 4.816, 12.084], [-0.56, 10.367, 12.201], [-0.884, 2.045, 12.22], [-5.298, 5.672, 12.696], [0.735, 8.145, 13.016], [3.306, 2.523, 13.292], [4.503, 7.691, 13.385], [2.43, 6.303, 13.424], [4.67, 4.806, 13.485], [-2.701, 6.174, 13.593], [-1.542, 3.887, 13.601], [-1.451, 8.511, 13.924], [6.509, 6.34, 14.223], [0.061, 6.07, 14.382], [0.65, 2.496, 14.431], [0.602, 10.186, 14.639], [2.339, 4.323, 15.003], [-5.347, 6.334, 15.123], [2.304, 8.258, 15.125], [-3.528, 4.419, 15.394], [4.165, 6.328, 15.475], [-3.463, 8.166, 15.567], [-1.744, 2.656, 15.928], [-1.702, 6.308, 16.038], [6.138, 4.499, 16.028], [0.06, 8.161, 16.384], [0.058, 4.385, 16.343], [0.14, 0.845, 16.448], [2.093, 2.643, 16.91], [1.942, 6.211, 16.773], [-5.747, 4.525, 16.934], [-3.979, 6.311, 17.37], [3.798, 4.498, 17.332], [3.731, 8.147, 17.295], [-2.297, 8.199, 17.853], [5.536, 6.376, 17.709], [-2.307, 4.399, 17.823], [-0.379, 6.28, 18.259], [-0.333, 10.038, 18.241], [-0.347, 2.64, 18.254], [1.412, 8.116, 18.63], [-6.373, 6.356, 18.701], [1.408, 4.476, 18.702], [3.331, 2.644, 19.18], [3.281, 6.326, 19.106], [-4.468, 4.448, 19.182], [-2.602, 2.583, 19.648], [-2.574, 6.303, 19.694], [5.237, 4.536, 19.609], [-0.789, 8.19, 20.094], [-0.78, 0.782, 20.068], [-0.806, 4.448, 20.142], [1.137, 2.605, 20.592], [1.116, 6.348, 20.616], [1.183, 10.007, 20.494], [-4.917, 6.306, 20.983], [2.848, 4.497, 20.975], [2.879, 8.154, 20.986], [-3.204, 8.24, 21.414], [4.619, 6.316, 21.404], [-3.199, 4.4, 21.47], [-1.232, 6.38, 21.951], [-1.231, 10.049, 21.875], [-1.238, 2.533, 21.953], [0.57, 8.267, 22.401], [0.584, 0.683, 22.384], [0.53, 4.47, 22.401], [2.412, 2.614, 22.784], [2.441, 6.337, 22.846], [-5.401, 4.463, 22.85], [-3.49, 2.54, 23.314], [-3.488, 6.349, 23.194], [4.335, 4.522, 23.228], [-1.64, 8.315, 23.752], [6.211, 6.179, 23.835], [-1.653, 4.449, 23.678]]}, "structure_relaxed_in_r2scan": {"lattice_angstrom": [[7.841, 5.545, 0.0], [-7.841, 5.545, 0.0], [6.282, -0.738, 40.684]], "species": ["Ru", "Ru", "Ru", "Zn", "Zn", "Zn", "Ru", "Ru", "Ru", "Zn", "Zn", "Zn", "Zn", "Zn", "Zn", "Zn", "Zn", "Zn", "Zn", "Zn", "Zn", "Zn", "Zn", "Ge", "Si", "Si", "Ge", "Si", "Ge", "Ge", "Si", "Si", "Ge", "Ge", "Si", "Si", "Ge", "Ge", "Si", "Si", "Si", "Ge", "Si", "Si", "Ge", "Ge", "Ge", "Si", "Si", "Si", "Si", "Ge", "Ge", "Ge", "Ge", "Si", "Si", "Si", "Si", "Ge", "Ge", "Ge", "Ge", "Si", "Si", "Si", "Si", "Ge", "Ge", "Ge", "Ge", "Si", "Si", "Si", "Si", "Ge", "Ge", "Ge", "Ge", "Si", "Si", "Si", "Si", "Ge", "Ge", "Ge", "Ge", "Si", "Si", "Si", "Si", "Ge", "Ge", "Ge", "Ge", "Si", "Si", "Si", "Si", "Ge", "Ge", "Ge", "Ge", "Si", "Ge", "Ge", "Ge", "Si", "Si", "Ge", "Si", "Ge", "Ge", "Si", "Si", "Si", "Ge", "Si", "Ge", "Si", "Ge", "Si", "Ge", "Si", "Ge", "Zn", "Si", "Zn", "Ge", "Ru", "Zn", "Ru", "Zn", "Zn", "Ru", "Ru", "Ru", "Zn", "Zn", "Zn", "Zn", "Zn", "Zn", "Zn", "Zn", "Zn", "Zn", "Zn", "Zn", "Zn", "Zn", "Zn", "Ru", "Ru", "Ru", "Zn", "Zn", "Zn", "Ru", "Ru", "Ru", "Zn", "Zn", "Zn", "Zn", "Zn", "Zn", "Zn", "Zn", "Zn", "Zn", "Zn", "Zn", "Zn", "Zn", "Zn", "Ru", "Ru", "Ru", "Zn", "Zn", "Zn", "Ru", "Ru", "Ru", "Zn", "Zn", "Zn", "Zn", "Zn", "Zn", "Zn", "Zn", "Zn", "Zn", "Zn", "Zn", "Zn", "Zn", "Zn"], "cartesian_positions_angstrom": [[1.833, 8.752, -16.382], [1.845, 1.67, -16.372], [1.875, 5.214, -16.183], [-4.375, 5.211, -16.009], [3.648, 3.395, -15.907], [3.634, 7.008, -15.911], [-2.544, 3.381, -15.793], [5.487, 5.243, -15.64], [-2.567, 6.972, -15.543], [-0.521, 1.618, -15.344], [-0.517, 8.829, -15.254], [-0.588, 5.102, -14.934], [-6.643, 5.205, -14.858], [1.272, 3.404, -14.458], [1.357, 7.008, -14.307], [3.143, 8.875, -14.157], [3.386, 5.256, -13.975], [-4.827, 7.08, -13.96], [-2.668, 8.875, -13.841], [5.308, 7.283, -13.839], [-2.923, 5.083, -13.802], [6.868, 5.377, -13.475], [-1.161, 6.87, -13.244], [-0.104, 4.174, -12.034], [1.887, 8.2, -11.966], [2.02, 2.697, -11.927], [3.843, 4.22, -11.722], [-1.972, 2.631, -11.726], [-3.902, 4.105, -11.724], [0.105, 9.797, -11.642], [-1.871, 8.444, -11.529], [0.01, 5.468, -9.928], [1.945, 6.915, -9.897], [1.943, 1.447, -9.828], [-3.98, 5.556, -9.815], [3.939, 5.58, -9.77], [-1.96, 6.858, -9.75], [5.914, 6.916, -9.727], [-7.796, 5.582, -9.694], [1.957, 8.29, -7.888], [1.97, 2.798, -7.851], [0.008, 4.171, -7.881], [-1.956, 8.296, -7.818], [-1.956, 2.792, -7.819], [-3.938, 4.156, -7.854], [3.933, 4.161, -7.837], [0.012, 9.677, -7.803], [-3.93, 5.539, -5.886], [0.005, 0.003, -5.869], [0.005, 5.543, -5.898], [3.929, 5.547, -5.877], [1.966, 6.928, -5.898], [-1.962, 6.917, -5.864], [5.885, 6.936, -5.872], [-5.879, 6.936, -5.894], [-1.96, 8.317, -3.921], [1.96, 2.772, -3.921], [1.96, 8.317, -3.921], [-1.96, 2.772, -3.921], [-3.921, 4.158, -3.921], [0.0, 9.703, -3.921], [0.0, 4.158, -3.921], [3.921, 4.158, -3.921], [0.0, 0.0, -1.96], [3.921, 5.545, -1.96], [-3.921, 5.545, -1.96], [0.0, 5.545, -1.96], [-1.96, 6.931, -1.96], [-5.881, 6.931, -1.96], [1.96, 6.931, -1.96], [5.881, 6.931, -1.96], [1.96, 2.772, 0.0], [-1.96, 2.772, 0.0], [-1.96, 8.317, 0.0], [1.96, 8.317, 0.0], [0.0, 9.703, 0.0], [3.921, 4.158, 0.0], [-3.921, 4.158, 0.0], [0.0, 4.158, 0.0], [3.921, 5.545, 1.96], [0.0, 5.545, 1.96], [-7.841, 5.545, 1.96], [-3.921, 5.545, 1.96], [-5.881, 6.931, 1.96], [5.881, 6.931, 1.96], [-1.96, 6.931, 1.96], [1.96, 6.931, 1.96], [-1.96, 2.772, 3.921], [1.96, 8.317, 3.921], [1.96, 2.772, 3.921], [-1.96, 8.317, 3.921], [3.921, 4.158, 3.921], [0.0, 4.158, 3.921], [0.0, 9.703, 3.921], [-3.921, 4.158, 3.921], [-0.003, 5.517, 5.923], [-3.917, 5.561, 5.867], [3.925, 5.557, 5.874], [-0.012, 0.004, 5.884], [5.89, 6.952, 5.92], [1.955, 6.912, 5.842], [-5.897, 6.939, 5.878], [-1.954, 6.914, 5.865], [1.983, 8.391, 7.703], [3.903, 4.142, 7.807], [-3.87, 4.161, 7.804], [-0.02, 9.679, 7.818], [-1.982, 8.336, 7.78], [1.94, 2.755, 7.858], [-0.014, 4.194, 7.972], [-1.949, 2.743, 7.948], [2.043, 7.03, 9.594], [-5.928, 6.758, 9.709], [3.884, 5.512, 9.765], [-3.83, 5.51, 9.781], [0.013, 5.775, 9.875], [-2.018, 7.081, 9.802], [-0.033, 10.891, 9.864], [5.957, 6.893, 9.96], [2.661, 8.018, 11.672], [2.848, 4.508, 11.74], [1.478, 2.396, 11.732], [-3.374, 4.202, 11.78], [-2.588, 8.091, 11.948], [0.282, 4.845, 12.096], [-0.564, 10.346, 12.171], [-0.874, 2.047, 12.2], [-5.26, 5.605, 12.7], [0.702, 8.085, 12.962], [3.318, 2.485, 13.246], [4.506, 7.739, 13.416], [2.448, 6.334, 13.416], [4.64, 4.78, 13.503], [-2.684, 6.177, 13.593], [-1.514, 3.91, 13.584], [-1.46, 8.518, 13.913], [6.513, 6.338, 14.179], [0.142, 6.029, 14.443], [0.624, 2.53, 14.457], [0.577, 10.171, 14.643], [2.321, 4.338, 15.007], [-5.384, 6.34, 15.105], [2.295, 8.239, 15.114], [-3.52, 4.422, 15.395], [4.175, 6.324, 15.473], [-3.503, 8.164, 15.541], [-1.726, 2.663, 15.916], [-1.705, 6.276, 16.006], [6.121, 4.508, 16.025], [0.058, 8.148, 16.411], [0.08, 4.395, 16.422], [0.127, 0.833, 16.451], [2.074, 2.63, 16.932], [1.959, 6.248, 16.799], [-5.764, 4.496, 16.908], [-4.013, 6.298, 17.349], [3.803, 4.488, 17.327], [3.746, 8.155, 17.301], [-2.309, 8.142, 17.803], [5.531, 6.389, 17.711], [-2.322, 4.425, 17.821], [-0.382, 6.281, 18.268], [-0.347, 10.02, 18.237], [-0.371, 2.633, 18.259], [1.423, 8.133, 18.664], [-6.388, 6.333, 18.698], [1.417, 4.473, 18.706], [3.35, 2.634, 19.18], [3.307, 6.317, 19.123], [-4.48, 4.448, 19.179], [-2.605, 2.582, 19.667], [-2.579, 6.314, 19.695], [5.252, 4.512, 19.593], [-0.781, 8.184, 20.086], [-0.791, 0.769, 20.073], [-0.808, 4.445, 20.139], [1.141, 2.592, 20.565], [1.137, 6.32, 20.597], [1.187, 10.031, 20.525], [-4.921, 6.317, 20.994], [2.841, 4.478, 20.99], [2.872, 8.151, 20.998], [-3.208, 8.249, 21.44], [4.605, 6.281, 21.431], [-3.212, 4.425, 21.466], [-1.217, 6.376, 21.938], [-1.242, 10.034, 21.876], [-1.237, 2.537, 21.944], [0.552, 8.252, 22.394], [0.56, 0.689, 22.399], [0.527, 4.464, 22.414], [2.379, 2.6, 22.788], [2.415, 6.342, 22.861], [-5.415, 4.461, 22.869], [-3.5, 2.553, 23.28], [-3.496, 6.338, 23.187], [4.329, 4.517, 23.279], [-1.653, 8.299, 23.764], [6.205, 6.195, 23.84], [-1.654, 4.446, 23.647]]}}], "notes_on_the_results": {"notes": ["at hole barriers under 0.13 eV the Fermi level is inside r²SCAN's own valence band, whose holes may hold the barrier up", "the search could add or remove atoms at the chemical potentials given, as if from a reservoir, and the interface energy includes what that gained; had the two crystals been their only source, with pure elements left over, the same cells would give 0.99 J/m², or less if those elements reacted in turn"]}, "run_times": ["structure search with the learned potential PET-MAD, 3 runs (200 to 212 atoms): 950 to 1,569 s each on 16 vCPUs (AMD EPYC, Intel Xeon).", "r²SCAN relaxation in our DFT code, 2 runs (212 atoms): 181 to 499 s each on 60 vCPUs (AMD EPYC).", "r²SCAN single point in our DFT code (212 atoms): 463 s on 60 vCPUs (AMD EPYC).", "r²SCAN single point in our DFT code, 2 runs (200 to 212 atoms): 187 to 585 s each on 60 vCPUs (AMD EPYC, Intel Xeon).", "r²SCAN relaxation in our DFT code (200 atoms): 397 s on 16 vCPUs (Intel Xeon)."]}